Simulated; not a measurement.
{"formula": "LiH2AsO4", "space_group": "Pna2_1", "property": "relaxed structure and formation energy", "method": {"name": "r²SCAN", "program": "dft", "known_error": "On oxides and halides in our tests, it missed measured formation enthalpies by 0.07 eV per atom and volumes by 1% on average. Its competing phases and elements may have used one too. Put on one zero, their energies agreed within 0.13 meV per atom in nine of ten, but about one magnetic run in fifty ended in another state."}, "notes": ["The hull is built from a list of measured and predicted phases of these elements, in the same method. Most of those were relaxed by a learned potential and then loosely by DFT, which in a few left the potential's cell as it was.", "The formation energy leaves out zero-point energy, which matters with so much hydrogen.", "A label such as H1 counts that element's sites, in the structure's order.", "The formation energy is relative to bcc Li, H₂ molecules, black As (not its usual form) and O₂ molecules.", "Our list of phases has no other structure of this formula, so none was compared.", "The gap in r²SCAN is typically 20 to 30% too narrow, by our tests."], "structure": {"cell": {"a": 6.401, "b": 7.711, "c": 7.308}, "sites": [["Li", "4a", 0.0182, 0.2148, 0], ["H", "4a", 0.016, 0.8786, 0.0574], ["H", "4a", 0.0168, 0.3633, 0.3276], ["As", "4a", 0.1976, 0.5799, 0.1739], ["O", "4a", 0.0596, 0.0114, 0.5971], ["O", "4a", 0.0785, 0.3808, 0.2001], ["O", "4a", 0.0778, 0.691, 0.0097], ["O", "4a", 0.2191, 0.6864, 0.3694]], "relaxed_in": "r²SCAN", "before_relaxation": {"source": "a measured one from the Crystallography Open Database", "space_group": "Pna2_1", "cell": {"a": 6.416, "b": 7.727, "c": 7.298}, "sites": [["Li", "4a", 0.0165, 0.2153, 0], ["H", "4a", 0.009, 0.859, 0.0341], ["H", "4a", 0.027, 0.368, 0.2961], ["As", "4a", 0.198, 0.5793, 0.1733], ["O", "4a", 0.0612, 0.0113, 0.5957], ["O", "4a", 0.0782, 0.3828, 0.1999], ["O", "4a", 0.0784, 0.6907, 0.0099], ["O", "4a", 0.2204, 0.6859, 0.3677]]}}, "values": {"formation_energy_eV_per_atom": -1.46, "energy_above_hull_meV_per_atom": 5, "cohesive_energy_eV_per_atom": 4.02, "band_gap_eV": 5.02, "gap_is_direct": true, "least_direct_gap_eV": 5.02, "density_g_per_cm3": 2.72, "volume_Å3_per_atom": 11.27, "magnetic_order": "none", "dimensions_of_bonding": 3, "is_polar": true, "nearest_neighbours_Å": {"H–O": 1.02, "As–O": 1.65, "Li–O": 1.95}, "neighbours": {"Li": "4 O (3 at 1.95 and 1 at 1.98 Å) [LiO₄ tetrahedron, angles 105 to 119°]", "H1 and H2": "1 O at 1.02 Å, facing 1 O at 1.52 to 1.54 Å (O–H···O 166 to 171°)", "As": "4 O (1 at 1.65, 1 at 1.66 and 2 at 1.73 Å) [AsO₄ tetrahedron, angles 99 to 114°]", "O1 and O2": "1 H at 1.02 Å, 1 As at 1.73 Å and 1 Li at 1.95 to 1.98 Å", "O3": "2 H at 1.52 and 1.54 Å (bonded to other atoms) and 1 As at 1.66 Å", "O4": "1 As at 1.65 Å and 2 Li at 1.95 Å"}, "shortest_distances_of_other_pairs_Å": {"Li–Li": 3.25}, "lowest_mixture_of_other_formulas": [{"formula": "LiAsO3", "space_group": "R-3", "share_of_atoms": 0.625, "formation_energy_eV_per_atom": -1.716, "structure_is_from": "the Materials Project"}, {"formula": "H2O", "space_group": "Cmc2_1", "share_of_atoms": 0.375, "formation_energy_eV_per_atom": -1.045, "structure_is_from": "the Materials Project"}], "energy_above_that_mixture_meV_per_atom": 5}, "measured": ["Measured at an unlisted temperature: a = 6.416 Å, b = 7.727 Å and c = 7.298 Å (Fanchon et al., Acta Crystallographica C, 1987; COD 1008335). The relaxed volume is 0.3% smaller. In the measured cell, the relaxed fractional coordinates put every atom but H within 0.02 Å of its measured place, and every H within 0.24 Å. A measured place of H is often rough, above all where it was found with X-rays, which hardly see H and put it too near the atom that it is bonded to.", "Measured: volume 11.31 Å³/atom (diffraction)."], "notes_on_the_results": {"notes": ["DFT reaches this structure both by itself and after a learned potential has taken the relaxation's first steps. No distortion of lower symmetry was looked for, except any that an order of spins or orbitals brings, so the crystal may be unstable against one.", "Through its 4 O, Li shares corners with 2 Li (Li–O–Li 113°) and 4 As. Through its 4 O, As shares corners with 4 Li.", "The relaxed crystal is itself among the listed phases, one from the Materials Project, and the Materials Project or the COD lists a sample in its space group.", "No moments survive from a start with parallel spins.", "The band gap is direct, at Γ."]}, "run_times": {"relaxation_and_ground_state": ["The learned potential PET-MAD, first guess at the structure, which DFT may not use (32 atoms): 22 s on 4 vCPUs (Intel Xeon).", "r²SCAN single point, 2 runs (32 atoms, 36 k-points, spin-polarised): 8 to 9 s each on 16 vCPUs (AMD EPYC).", "r²SCAN single point (32 atoms, 120 k-points): 33 s on 4 vCPUs (Intel Xeon 6975P-C).", "r²SCAN relaxation (32 atoms, 36 k-points, 6 steps): 10 s on 16 vCPUs (AMD EPYC).", "r²SCAN relaxation (32 atoms, 3×3×3 k-mesh, 9 steps): 45 s on 4 vCPUs (Intel Xeon 6975P-C).", "r²SCAN single point with band energies (32 atoms, 36 k-points, bands at 55 k-points): 33 s on 16 vCPUs (Intel Xeon).", "r²SCAN single point with band energies (32 atoms, 36 k-points, bands at 4 k-points): 14 s on 4 vCPUs (Intel Xeon 6975P-C).", "Together these used 24 vCPU-minutes."]}}